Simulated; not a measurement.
{"formula": "CdAmTiSbO7", "space_group": "Imma", "property": "Bader charges", "method": {"name": "r²SCAN, with Bader's analysis of the density", "program": "our DFT code", "known_error": "In our tests on over 100 crystals, our DFT code's and VASP's mean charges of an element differed by 0.01 e in the median, and by about 0.3 e at most, in perchlorates, where our DFT code's match a calculation with all the electrons."}, "notes": ["Sites are numbered by element in the order of the structure's list, and are given only where an element's atoms differ by 0.05 e or more.", "A Bader charge is not an oxidation state: in a salt it's usually smaller, and in an alloy it also counts how the atoms share the space.", "Our own script averages the atoms' charges, and gives any maximum of the density on a bond between two like atoms of a non-metal or metalloid to those atoms.", "The values leave out spin–orbit coupling.", "The remaining notes are on the crystal's structure and ground state.", "Nearly all the compounds of Am from which the hull is built are copies of like elements' compounds, so a missing competing phase is likelier than usual.", "A partly filled 5f shell has several states in r²SCAN, and a calculation can end in one that is up to 0.1 eV per atom above the lowest, with another gap and another ranking of the magnetic orders. In our tests against measurement, r²SCAN bound trivalent americium too weakly, by about 0.8 eV for each Am atom, and tetravalent by 0.4. So it can make americium divalent where it really isn't.", "The ground state's moments on americium are the spins alone, without the orbital moments that spin–orbit coupling brings. In trivalent americium, the usual kind, the orbital moment cancels the spin, so americium may really have no moment.", "r²SCAN puts the filled 5f levels of americium too high and the empty ones too low, so the real gap may be much wider than r²SCAN's, as it was by 1.5 to 2 eV in our tests of three dioxides.", "r²SCAN can choose the wrong magnetic order, or give one to a crystal that really has none."], "caution": "The crystal's structure or ground state is in some doubt; see the notes after the results.", "structure": {"cell": {"a": 7.22, "b": 7.392, "c": 10.224}, "sites": [["Cd", "4c", 0.25, 0.25, 0.25], ["Am", "4a", 0, 0, 0], ["Ti", "4d", 0.25, 0.25, 0.75], ["Sb", "4b", 0, 0, 0.5], ["O", "4e", 0, 0.25, 0.1296], ["O", "4e", 0, 0.25, 0.423], ["O", "4e", 0, 0.25, 0.8237], ["O", "16j", 0.1998, 0.056, 0.6237]], "relaxed_in": "r²SCAN", "starting_structure": "a guess, made by putting other elements into another crystal's structure, with its cell estimated from like compounds, by learned potentials and a fit to DFT's volumes"}, "values": {"mean_charges_e": {"Cd": 1.36, "Am": 2.12, "Ti": 2.39, "Sb": 3.1, "O": -1.28}, "charges_of_unlike_sites_e": {"O1": -1.25, "O2": -1.31, "O3": -1.26, "O4": -1.29}, "mean_basin_volumes_Å3": {"Cd": 14.4, "Am": 17.2, "Ti": 6.8, "Sb": 8.8, "O": 12.7}}, "ground_state": {"method": "r²SCAN", "program": "our DFT code", "energy_above_hull_meV_per_atom": 0, "magnetic_order": "ferromagnetic", "kind_of_order_is_decided_in_this_method": false}, "notes_on_the_results": {"notes": ["The remaining notes are on the crystal's structure and ground state.", "The magnetic order is undecided, since the lowest states are too close to rank with confidence.", "The gap depends on the order: in r²SCAN and on the same k-points, another state, with opposed spins and no net moment, has a gap that is 0.07 eV wider."]}, "run_times": {"this_property": ["Our DFT code, r²SCAN single point with Bader charges (22 atoms, 192 k-points, spin-polarised): 55 s on 16 vCPUs (Intel Xeon)."]}}